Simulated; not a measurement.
{"formula": "In7Te", "space_group": "Fm-3m", "property": "relaxed structure and formation energy", "method": {"name": "r²SCAN", "program": "dft", "known_error": "On alloys and other crystals with few anions or none in our tests, it missed measured formation enthalpies by 0.05 eV per atom and volumes by 1.5% on average. Its competing phases and elements may have used one too. Put on one zero, their energies agreed within 0.13 meV per atom in nine of ten, but about one magnetic run in fifty ended in another state."}, "notes": ["A learned potential took the relaxation's first steps, and DFT finished it. No distortion of lower symmetry was looked for, except any that an order of spins or orbitals brings, so the crystal may be unstable against one.", "The hull is built from a list of measured and predicted phases of these elements, in the same method. Most of those were relaxed by a learned potential and then loosely by DFT, which in a few left the potential's cell as it was.", "The states at the Fermi level are averaged over about 0.1 eV.", "A label such as In1 counts that element's sites, in the structure's order.", "Our list of phases has no other structure of this formula, so none was compared."], "caution": "Some of these results are doubtful; see the notes after them.", "values": {"formation_energy_eV_per_atom": -0.022, "energy_above_hull_meV_per_atom": 113, "cohesive_energy_eV_per_atom": 2.4, "band_gap_eV": 0.0, "states_at_fermi_level_per_eV_per_atom": 0.38, "unenhanced_sommerfeld_coefficient_mJ_per_K2_per_mol_of_atoms": 0.89, "density_g_per_cm3": 6.91, "volume_Å3_per_atom": 27.96, "magnetic_order": "none", "formation_energy_with_spin_orbit_eV_per_atom": -0.019, "band_gap_with_spin_orbit_eV": 0.0, "states_at_fermi_level_with_spin_orbit_per_eV_per_atom": 0.38, "dimensions_of_bonding": 3, "is_polar": false, "nearest_neighbours_Å": {"In–In": 3.41, "In–Te": 3.41}, "neighbours": {"In1": "12 In at 3.41 Å [cuboctahedron]", "In2": "10 In at 3.41 Å and 2 Te at 3.41 Å", "Te": "12 In at 3.41 Å [TeIn₁₂ cuboctahedron]"}, "lowest_mixture_of_other_formulas": [{"formula": "In", "space_group": "Cmce", "share_of_atoms": 0.75, "formation_energy_eV_per_atom": -0.019, "lies_below_the_elements_reference": true, "structure_is_by_analogy": true}, {"formula": "InTe", "space_group": "P6_3/mmc", "share_of_atoms": 0.25, "formation_energy_eV_per_atom": -0.48, "structure_is_by_analogy": true}], "energy_above_that_mixture_meV_per_atom": 113}, "structure": {"cell": {"a": 9.636}, "sites": [["In", "4a", 0, 0, 0], ["In", "24d", 0, 0.25, 0.25], ["Te", "4b", 0.5, 0.5, 0.5]], "relaxed_in": "r²SCAN", "before_relaxation": {"source": "a calculated one from the Alexandria database", "space_group": "Fm-3m", "cell": {"a": 9.697}, "sites": [["In", "4a", 0, 0, 0], ["In", "24d", 0, 0.25, 0.25], ["Te", "4b", 0.5, 0.5, 0.5]]}}, "notes_on_the_results": {"notes": ["The values with spin–orbit coupling rest on a further run, with no atom moved. All the others leave it out. The coupling's change in the states at the Fermi level is only rough, above all near a band's edge, since its tetrahedra aren't corrected for the bands' curvature.", "In a separate calculation of its elastic constants at 0 K, a strain lowered the structure's energy, so it came out mechanically unstable. These values are for it undistorted.", "The formation energy is relative to tetragonal In and trigonal Te.", "No moments survive from a start with parallel spins."]}, "run_times": {"relaxation_and_ground_state": ["The learned potential PET-MAD, first guess at the structure, which DFT may not use (8 atoms): 13 s on 4 vCPUs (Intel Xeon).", "r²SCAN single point, 3 runs (8 atoms): from 7 s (5×5×5 k-mesh, spin-polarised, light settings) to 13 s (4×4×4 k-mesh, spin-polarised) on 4 vCPUs (AMD EPYC), summing to 27 s.", "r²SCAN relaxation (8 atoms, 6×6×6 k-mesh, 5 steps): 15 s on 4 vCPUs (AMD EPYC).", "r²SCAN relaxation (8 atoms, 432 k-points, 4 steps): 6 s on 16 vCPUs (AMD EPYC).", "r²SCAN single point with band energies (8 atoms, 6×6×6 k-mesh, bands at 45 k-points): 10 s on 4 vCPUs (AMD EPYC).", "r²SCAN single point with density of states (8 atoms, 5×5×5 k-mesh, 10×10×10 k-mesh for the density of states): 10 s on 4 vCPUs (AMD EPYC).", "r²SCAN+SOC single point with density of states (8 atoms, 5×5×5 k-mesh, 10×10×10 k-mesh for the density of states): 9 s on 16 vCPUs (AMD EPYC).", "Together these used 9.0 vCPU-minutes."]}}